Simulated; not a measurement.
{"formula": "RbKNa2S2", "space_group": "P4mm", "property": "lattice thermal conductivity", "of": {"temperature_K": 300}, "method": {"name": "the phonons' Boltzmann equation with three-phonon, four-phonon and isotope scattering, and wave-like tunnelling between branches, on forces from r²SCAN+rVV10", "program": "The DFT code, phono3py 4.13 and FourPhonon 1.3, with our own scripts for the force constants", "known_error": "In our test of r²SCAN near 300 K on 44 crystals that are bonded in three dimensions, it lay typically 13% above single crystals' measured values and 50% above polycrystals', and one in ten was off by a factor of 2."}, "notes": ["Rb and K are ordered here on sites with like surroundings, over which a real sample may mix them at random. The conductivity is the ordered model's. Scattering by disorder is left out, so the disordered alloy's may be several times lower, above all where it mixes unlike masses.", "The conductivity is a mean over directions, for the perfect lattice as it is at 0 K, whether or not that survives to this temperature.", "The force constants were fitted to the forces in 156 randomly displaced supercells, with Born charges found by perturbation theory with r²SCAN.", "The strongest bonds set the cubic forces' share, which says little of a loosely held atom.", "The carriers' medians are weighted by the heat that each mode carries, and that of the free path needn't be the product of the other two. These medians follow whichever modes still carry the heat, so more scattering can raise them.", "Branches are counted from the lowest at each wavevector.", "The phonons' mesh has 2,025 wavevectors, and a listed mode's share of the heat is that of all its equivalent wavevectors together. The modes nearest Γ also stand for the longer waves that the mesh misses, so their shares, and those of the lowest frequencies, depend on the mesh.", "Tunnelling between branches is in the conductivity, and is left out of the shares of the heat and of the medians.", "An element's sites are numbered in the order in which the structure lists them.", "Wavevectors q are in the reciprocal axes of the conventional cell.", "The remaining notes are on the crystal's structure and ground state.", "The gap in r²SCAN+rVV10 is typically 20 to 30% too narrow, by our tests."], "values": {"conductivity_W_per_m_K": 1.7, "conductivity_by_axis_W_per_m_K": {"a": 1.9, "b": 1.9, "c": 1.3}, "isotopically_pure_conductivity_W_per_m_K": 1.7, "conductivity_in_100_nm_grains_W_per_m_K": 1.4, "conductivity_by_axis_within_one_100_nm_grain_W_per_m_K": {"a": 1.6, "b": 1.6, "c": 0.98}, "frequency_below_which_heat_is_carried_in_100_nm_grains_cm-1": {"50%": 56, "90%": 178}, "percent_of_heat_by_the_lowest_three_branches_in_100_nm_grains": 61, "lattice_thermal_diffusivity_mm2_per_s": 1.2, "isochoric_heat_capacity_MJ_per_m3_K": 1.5, "heat_carriers": {"median_free_path_nm": 14, "median_speed_km_per_s": 2.1, "median_lifetime_ps": 5.8, "percent_of_heat_capacity_that_carries_half_the_heat": 1.4}, "frequency_below_which_heat_is_carried_cm-1": {"50%": 46, "90%": 167}, "percent_of_heat_by_frequency_cm-1": {"0 to 25": 26, "25 to 50": 31, "50 to 75": 13, "75 to 100": 7, "100 to 125": 7, "125 to 150": 4, "150 to 175": 4, "175 to 200": 3, "200 to 225": 2, "over 225": 3}, "percent_of_heat_by_branch": {"1": 25, "2": 22, "3": 23, "4": 2, "5": 3, "6": 3, "7 to 18": 23}, "modes_that_carry_the_most_heat": [{"branch": 3, "at": "q = (1/15, 0, 0)", "equivalent_wavevectors": 4, "frequency_cm-1": 22, "speed_km_per_s": 4.4, "lifetime_ps": 38, "percent_of_heat": 4.2}, {"branch": 1, "at": "q = (1/15, 0, 1/9)", "equivalent_wavevectors": 8, "frequency_cm-1": 16, "speed_km_per_s": 2.2, "lifetime_ps": 67, "percent_of_heat": 3.4}, {"branch": 3, "at": "q = (1/15, 0, 1/9)", "equivalent_wavevectors": 8, "frequency_cm-1": 29, "speed_km_per_s": 4.2, "lifetime_ps": 15, "percent_of_heat": 2.6}, {"branch": 3, "at": "q = (0, 0, 1/9)", "equivalent_wavevectors": 2, "frequency_cm-1": 20, "speed_km_per_s": 4.0, "lifetime_ps": 49, "percent_of_heat": 2.5}, {"branch": 1, "at": "q = (1/15, 0, 0)", "equivalent_wavevectors": 4, "frequency_cm-1": 11, "speed_km_per_s": 2.3, "lifetime_ps": 79, "percent_of_heat": 2.4}, {"branch": 2, "at": "q = (1/15, 1/15, 0)", "equivalent_wavevectors": 4, "frequency_cm-1": 20, "speed_km_per_s": 2.8, "lifetime_ps": 51, "percent_of_heat": 2.0}, {"branch": 2, "at": "q = (1/15, 1/15, 1/9)", "equivalent_wavevectors": 8, "frequency_cm-1": 22, "speed_km_per_s": 2.6, "lifetime_ps": 26, "percent_of_heat": 1.7}, {"branch": 3, "at": "q = (2/15, 1/15, 1/9)", "equivalent_wavevectors": 16, "frequency_cm-1": 49, "speed_km_per_s": 3.7, "lifetime_ps": 6.7, "percent_of_heat": 1.4}], "heat_capacity_weighted_anharmonic_linewidth_percent_of_frequency": 3.4, "cubic_forces_at_classical_thermal_displacements_percent_of_harmonic": 24, "four_phonon_percent_of_heat_carrying_phonons_scattering": 14, "tunnelling_percent_of_conductivity": 8}, "structure": {"cell": {"a": 4.61, "c": 7.435}, "sites": [["Rb", "1a", 0, 0, 0], ["K", "1b", 0.5, 0.5, 0.2956], ["Na", "2c", 0.5, 0, 0.6475], ["S", "1a", 0, 0, 0.437], ["S", "1b", 0.5, 0.5, 0.8594]], "relaxed_in": "r²SCAN+rVV10", "starting_structure": "a calculated one from the Open Quantum Materials Database"}, "ground_state": {"method": "r²SCAN+rVV10", "program": "dft", "energy_above_hull_meV_per_atom": 9, "magnetic_order": "none"}, "notes_on_the_results": {"notes": ["The conductivity would be 16% higher without four-phonon scattering, and 1% lower in the relaxation-time approximation.", "Our own correction for the longest sound waves, which phono3py's mesh samples poorly, gives 10% of the conductivity.", "The grains' walls are taken to scatter every phonon. The conductivity in grains includes 0.13 W/(m K) of tunnelling, which was calculated again with the walls' scattering added to the modes' widths. The values by axis within one grain include tunnelling.", "Tunnelling isn't calculated again for the mean values without four-phonon scattering and with one isotope of each element, but is held at 0.13 W/(m K).", "By the fitted force constants, the lowest optical mode at Γ is 80 cm⁻¹, moving the atoms mostly perpendicular to c, with 55% of its kinetic energy on Rb and 32% on K; and the lowest mode of the waves that double the cell, at Z, is 36 cm⁻¹, moving the atoms mostly perpendicular to c, with 44% of its kinetic energy on Rb, 31% on S (16% on S2 and 15% on S1) and 23% on Na. Under 40 cm⁻¹ the fit can be off by tens of cm⁻¹, and can hide a weak instability. A mode can be low because its atoms are heavy, so these shares needn't show which atom is held most loosely.", "A separate calculation of its harmonic spectrum, by frozen waves, found no imaginary mode at its own wavevectors."]}, "run_times": {"this_property": ["Drawing of randomly displaced supercells: 1 s on 4 vCPUs (AMD EPYC).", "r²SCAN+rVV10 single point, 74 runs: from 3 s (30 atoms, 8 k-points) to 13 s (30 atoms, 3×3×3 k-mesh) on 16 vCPUs, summing to 8.3 min.", "r²SCAN+rVV10 single point, 86 runs: from 6 s (18 atoms, 12 k-points) to 24 s (24 atoms, 12 k-points) on 4 vCPUs, summing to 19 min.", "r²SCAN DFPT permittivity and Born charges with their ground state (6 atoms, 75 k-points, further k-points of its own for the field's response): 10 s on 4 vCPUs (AMD EPYC).", "phono3py and FourPhonon, phonon Boltzmann transport with three-phonon scattering and randomly sampled four-phonon processes, after a fit of force constants to given forces (6 atoms, 2,025 three-phonon q-points): 4.2 min on 16 vCPUs (AMD EPYC).", "Together these used 4.6 vCPU-hours."]}}